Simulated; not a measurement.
{"formula": "NbSeS", "space_group": "R3m", "property": "magnetic ground state among collinear orders", "method": {"name": "r²SCAN+rVV10", "program": "dft", "known_error": "On insulators without a U in our tests, it told rightly whether a magnet has a net moment or is an antiferromagnet in 124 of 135, missed measured ordered moments by 0.4 μB on average, and gave an order to 9 of 22 that really have none. Its competing phases and elements may have used any of our builds. Put on one zero, their energies agreed within 0.13 meV per atom in nine of ten, but about one magnetic run in fifty ended in another state."}, "notes": ["The moments are spins alone, and a site's is that within a sphere whose radius is about 0.4 of its atom's shortest bond."], "caution": "Some of these results are doubtful; see the notes after them.", "values": {"magnetic_order": "antiferromagnetic", "kind_of_order_is_decided_in_this_method": true, "net_moment_μB_per_formula_unit": 0.0, "site_moments_μB": {"Nb": [0.45, -0.45, 0.13, -0.13]}, "list_of_orders": [{"order": "the ground state's order (spins opposed in all of the Nb–Nb pairs at 5.90 Å and none at 6.61 Å)", "energy_meV_per_magnetic_atom": -2.3}, {"order": "parallel spins (0.5 μB on Nb)", "energy_meV_per_magnetic_atom": 0}, {"order": "spins opposed in none of the Nb–Nb pairs at 5.90 Å and half at 6.61 Å (0.5 μB on Nb)", "energy_meV_per_magnetic_atom": 2.9}, {"order": "spins opposed in none of the Nb–Nb pairs at 5.90 Å and all at 6.61 Å (0.5 μB on Nb)", "energy_meV_per_magnetic_atom": 3.9}]}, "structure": {"cell": {"a": 3.403, "c": 18.952}, "sites": [["Nb", "3a", 0, 0, 0], ["Se", "3a", 0, 0, 0.2428], ["S", "3a", 0, 0, 0.413]], "relaxed_in": "r²SCAN+rVV10", "starting_structure": "a calculated one from the Open Quantum Materials Database"}, "ground_state": {"method": "r²SCAN+rVV10", "program": "dft", "energy_above_hull_meV_per_atom": 13}, "notes_on_the_results": {"notes": ["By their coarse meshes of k-points, the list's energies can be several meV off.", "Spins are parallel out to 3.40 Å, and opposed in all of the Nb–Nb pairs at 5.89 Å and in none at 6.62 Å. The spins form alternating (101) layers, 5.8 Å apart.", "This is the lowest state found from ten collinear starts. The list's distances and energies, per magnetic atom, are from rougher runs with fewer k-points, on the structure relaxed from parallel spins. With the two compared states relaxed and with the full k-points, this state lies 4.7 meV per magnetic atom below parallel spins. The list leaves out the state without moments, which lies at +94. The atoms that count as magnetic here are half of the Nb.", "In its magnetic order, a distortion shifts atoms by up to 0.01 Å, which is averaged out in the structure that is given.", "Calculated moments can open a gap as narrow as this crystal's in one that is really a metal, as r²SCAN's do in TaSe₂, though a real gap may also be wider."]}}